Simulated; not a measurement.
{"property": "how strain changes a hop's barrier", "host": "anatase TiO2", "formula": "TiO2", "defect": "an interstitial S", "symbol": "S_i", "method": "Plane-wave PAW DFT, in a supercell of 162 sites with one k-point away from Γ, Gaussian smearing of 0.01 eV and no symmetry, at 0 K and without vibrations, dispersion or spin–orbit coupling. The starts are the lowest form and the highest saddle of the lowest path for long-range travel that a search with elastic bands had found in r²SCAN, without strain and with an older build. r²SCAN relaxed the atoms to 0.005 eV/Å without strain, and to 0.01 at each strain of the series. The saddle, to twice those forces, came from a minimum-mode search that tested its curvature and order once but not its ends, and was mostly followed by relaxations across that mode and our own Newton steps along it. HSE06 and PBEsol each moved the atoms again, without strain. Each method has its own lattice and elastic constants, and its cutoff's middle is 570 eV in r²SCAN, 510 eV in HSE06 and 510 eV in PBEsol. Each relaxed cell was searched for lower electronic states. A strained one starts from the unstrained structure and magnetic order, so another form may come lower under strain. Dipoles come from the stress less the perfect supercell's, averaged over the defect's own symmetry. Charged formation energies have Kumagai and Oba's correction, with r²SCAN's static permittivity and its slope in the strain. Their dipoles take the band edge's own slope, in place of the program's estimated offset. A barrier is a plain difference of energies.", "known_error": "This kind missed its check against measurements. The main methods missed five measured migration volumes, all small, by 93% of their mean size on average. Only one was in a host with a gap, germanium, where r²SCAN has the right sign but over twice the size. No saddle's anisotropy was checked. A migration volume can depend on the supercell's size, mostly in oxides and Ge. In r²SCAN a larger supercell changed 13 of 77 migration volumes by over 10% and 0.5 Å³, with a median of 19% among those. Ten of them were among the 32 in oxides, and two among the five in Ge.", "definitions": "Strain and stress are positive in tension. The conventional cell's a lies along x and its b in the plane of x and y, and tensors are listed as xx, yy, zz, yz, xz and xy. The elastic dipole is minus the formation energy's slope in the strain, with the atoms' chemical potentials fixed. The relaxation volume is that energy's slope in the pressure, where 1 Å³ is 6.24 meV/GPa. It's the crystal's change of volume at a fixed number of sites. An atom's listed neighbours are only its nearest, and may leave out bonds that are over about a tenth longer. A charged defect's values depend on where its electrons go, and have the Fermi level tied to the valence band's top unless they name the conduction band. Where a strain splits either edge, dipoles and slopes take its mean. The barrier is the saddle's energy over the lowest form's, which needn't lie beside it, and leaves out the defect's formation. The migration dipole is the saddle's less the mean over the lowest form's orientations, and a positive migration volume means that pressure raises the barrier. Under biaxial strain the crystal is a film on the named plane with a free face, and under uniaxial stress a bar along the named direction with free sides, both by linear elasticity. Slopes are for the printed orientation under each equivalent plane or direction. The series takes at each sign the one that lowers the energy most, as if the defect could turn, and does so for the form and the saddle separately, so it gives the easiest copy of this hop, which needn't be enough for long-range travel. The barrier's slopes hold only while a strain splits the lowest form's orientations by less than kT.", "notes": ["This host's static permittivity grows quickly under tension, and its inverse is extrapolated linearly, so charged states' values there are less sure.", "This charge needn't be the stable one at a given Fermi level.", "The series changes the barrier by more than the margin at which the search met another saddle on this path. No such rival was strained, so at the larger strains this needn't be the barrier to travel.", "In r²SCAN a first series tipped the lowest form into a form that is 0.01 eV lower even without strain, and all its values are for that form."], "host_crystal": {"space_group": "I4_1/amd", "a_b_c_Å": {"r²SCAN": [3.777, 3.777, 9.581], "HSE06": [3.759, 3.759, 9.586], "PBEsol": [3.77, 3.77, 9.553]}, "volume_per_atom_Å3": {"r²SCAN": 11.39, "HSE06": 11.29, "PBEsol": 11.31}, "bulk_modulus_GPa": {"r²SCAN": 189, "HSE06": 201, "PBEsol": 181}, "elastic_constants_in_r²SCAN_GPa": {"C11": 363, "C12": 159, "C13": 152, "C33": 209, "C44": 51, "C66": 65}, "band_gap_eV": {"r²SCAN": 2.52, "HSE06": 3.71, "PBEsol": 2.1}, "gap_under_pressure_meV_per_GPa": {"r²SCAN": -3.4, "HSE06": -1.3, "PBEsol": -7.5}}, "lowest_form": {"charge": 2, "net_spin_μB": 0, "structure_in_r²SCAN": {"point_group_within_0.1_Å": "1", "in_words": "One S lies between the sites, with 2 O at 1.64 to 1.66 Å. The host's other largest moves are Ti by 0.39 Å, O by 0.32 Å and O by 0.31 Å.", "nearest_atoms_Å": ["S 0.00 0.00 0.00", "O 1.59 -0.23 0.29", "O -0.11 1.66 0.03", "O -2.37 -0.31 0.54", "Ti 1.99 1.84 0.18"]}, "Bader_charges_and_volumes_in_r²SCAN": "S +1.15 e and 12.7 Å³; the perfect host's O -1.19 e and 13.6 Å³; the perfect host's Ti +2.37 e and 6.9 Å³", "elastic_dipole_eV": {"r²SCAN": [20.2, 16.7, 14.6, 4.6, 0.6, 1.4], "HSE06": [20.7, 17.0, 14.5, 4.8, 0.5, 1.4], "PBEsol": [19.0, 15.5, 13.5, 4.7, 0.5, 1.3]}, "relaxation_volume_Å3": {"r²SCAN": 13.5, "HSE06": 12.9, "PBEsol": 12.9}, "relaxation_volume_with_the_Fermi_level_at_the_conduction_band_Å3": {"r²SCAN": 12.4, "HSE06": 12.5, "PBEsol": 10.5}}, "saddle": {"charge": 2, "net_spin_μB": 0, "structure_in_r²SCAN": {"point_group_within_0.1_Å": "1", "in_words": "One S lies between the sites, with 1 O at 1.58 Å. One O has 1 S at 1.58 Å and 2 Ti at 2.09 to 2.21 Å, and lies 0.82 Å from a site of O, which in the perfect crystal has 3 neighbours at a mean 1.95 Å. The host's other largest moves are O by 0.67 Å, Ti by 0.35 Å and Ti by 0.32 Å.", "nearest_atoms_Å": ["O -0.58 0.01 -0.54", "S 0.58 -0.01 0.54", "O -0.38 1.37 1.48", "Ti -0.74 2.09 -0.36", "Ti -0.75 -2.16 -0.21", "Ti -0.68 -0.28 2.48"]}, "Bader_charges_and_volumes_in_r²SCAN": "S +1.08 e and 11.8 Å³; O -1.27 e and 11.9 Å³", "elastic_dipole_eV": {"r²SCAN": [16.8, 21.3, 20.7, -1.5, 1.7, 1.6], "HSE06": [17.6, 22.5, 21.5, -1.3, 2.2, 1.9], "PBEsol": [15.2, 19.9, 18.6, -1.3, 0.3, 1.1]}, "relaxation_volume_Å3": {"r²SCAN": 17.0, "HSE06": 16.7, "PBEsol": 16.2}, "relaxation_volume_with_the_Fermi_level_at_the_conduction_band_Å3": {"r²SCAN": 15.9, "HSE06": 16.3, "PBEsol": 13.8}}, "hop": {"largest_moves_between_its_ends": "S by (-0.4, 0.5, 0.8) Å", "barrier_eV": {"r²SCAN": 1.14, "HSE06": 1.11, "PBEsol": 0.98}, "migration_dipole_eV": {"r²SCAN": [-1.6, 2.9, 6.1, -1.5, 1.7, 1.6], "HSE06": [-1.3, 3.6, 7.0, -1.3, 2.2, 1.9], "PBEsol": [-2.1, 2.7, 5.2, -1.3, 0.3, 1.1]}, "migration_volume_Å3": {"r²SCAN": 3.6, "HSE06": 3.8, "PBEsol": 3.3}, "slopes_of_the_barrier": {"meV_per_%_of_biaxial_strain": {"(0 0 1)": {"r²SCAN": 75, "HSE06": 73, "PBEsol": 74}}, "meV_per_%_of_strain_under_uniaxial_stress": {"[1 0 0]": {"r²SCAN": 57, "HSE06": 59, "PBEsol": 59}, "[0 1 0]": {"r²SCAN": 4, "HSE06": 0, "PBEsol": 3}}}, "classical_rates_with_an_assumed_prefactor_of_1e13_per_s": {"at_400_°C": {"log10_of_hops_per_s": {"r²SCAN": 4.4, "HSE06": 4.7, "PBEsol": 5.7}, "factor_at_1_GPa_of_pressure": {"r²SCAN": 0.68, "HSE06": 0.67, "PBEsol": 0.7}, "range_of_the_methods_in_decades": 1.2}}}, "agreement_of_the_methods": "Each of the defect's volumes and slopes has 3 methods. Of the 7 that aren't close to zero, they agree on every sign, and their range is a median 5% of the largest size.", "series_in_r²SCAN": {"hydrostatic_pressure": {"volume_change_%": [-1.5, 0.0, 1.5], "pressure_GPa": [2.9, 0.0, -2.78], "lowest_form": {"mean_distance_from_S_to_its_2_nearest_O_Å": [1.652, 1.649, 1.645]}, "saddle": {"mean_distance_from_S_to_its_1_nearest_O_Å": [1.581, 1.584, 1.586]}, "barrier_eV": [1.203, 1.143, 1.077]}, "biaxial_strain_on_(0 0 1)": {"strain_%": [-2.0, -1.0, 0.0, 1.0, 2.0], "stress_GPa": [-5.89, -2.97, 0.0, 3.04, 6.17], "volume_change_per_unit_strain": 0.54, "lowest_form": {"mean_distance_from_S_to_its_2_nearest_O_Å": [1.655, 1.655, 1.649, 1.644, 1.638]}, "saddle": {"mean_distance_from_S_to_its_1_nearest_O_Å": [1.598, 1.59, 1.584, 1.578, 1.575]}, "barrier_eV": [0.972, 1.061, 1.143, 1.21, 1.262]}, "uniaxial_stress_along_[1 0 0]_unless_another_is_named": {"strain_%": [-1.0, 0.0, 1.0], "stress_GPa": [-2.46, 0.0, 2.42], "volume_change_per_unit_strain": 0.22, "lowest_form": {"direction": ["[0 1 0]", null, "[1 0 0]"], "mean_distance_from_S_to_its_2_nearest_O_Å": [1.649, 1.649, 1.646]}, "saddle": {"direction": ["[1 0 0]", null, "[0 1 0]"], "mean_distance_from_S_to_its_1_nearest_O_Å": [1.578, 1.584, 1.574]}, "barrier_eV": [1.108, 1.143, 1.16]}}, "run_times": ["r²SCAN relaxation and search for lower states of the perfect supercell, in the DFT code (162 atoms): 199 s on 8 vCPUs (AMD EPYC).", "r²SCAN relaxation and search for lower states, in the DFT code, 2 runs (163 atoms): 384 to 1,077 s each on 8 vCPUs (AMD EPYC 9755, Intel Xeon).", "r²SCAN relaxations and searches for lower states under strain of the perfect supercell, in the DFT code, 4 runs (162 atoms): 384 to 749 s each on 8 vCPUs (AMD EPYC).", "r²SCAN relaxations and searches for lower states under strain, in the DFT code, 2 runs (163 atoms): 3,122 to 3,253 s each on 8 vCPUs (AMD EPYC 9755).", "r²SCAN saddle search and search for lower states, in the DFT code (163 atoms): 3,609 s on 8 vCPUs (Intel Xeon).", "r²SCAN saddle searches and searches for lower states under strain, in the DFT code (163 atoms): 3,452 s on 8 vCPUs (AMD EPYC 9755).", "HSE06 relaxation and search for lower states of the perfect supercell, in the DFT code (162 atoms): 39 s on one H200.", "HSE06 relaxation and search for lower states, in the DFT code (163 atoms): 39 s on one H100.", "HSE06 saddle search and search for lower states, in the DFT code (163 atoms): 55 s on one H100.", "PBEsol relaxation and search for lower states of the perfect supercell, in the DFT code (162 atoms): 100 s on 8 vCPUs (AMD EPYC).", "PBEsol relaxation and search for lower states, in the DFT code (163 atoms): 244 s on 8 vCPUs (AMD EPYC 9755).", "PBEsol saddle search and search for lower states, in the DFT code (163 atoms): 304 s on 8 vCPUs (AMD EPYC 9755)."]}